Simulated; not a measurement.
{"material": "amorphous SiO₂/largely crystalline HfO₂ with an oxide layer of 75% Li and 25% Mo", "family": "dipole layers between amorphous silica and largely crystalline hafnia", "design": {"dopant": "Mo", "codopant": "Li", "share": 75}, "added_cations_1e14_per_cm2": {"Li": 5.44, "Mo": 1.81}, "method": "Learned potentials made this structure. NEP89 quenched the two films, and PET-MAD relaxed them, and then, with every mass set to 25 u, melted the middle of the stack at 5000 K, held it at 3200 K for 4.5 ps, cooled it to 1400 K in 9 ps and then to 100 K, and relaxed it. r²SCAN at 500 eV (PAW, Γ point, dipole correction) then relaxed it for up to 12 steps, towards 0.12 eV/Å. Atoms tagged 0 stayed where the potentials put them, and those tagged 2 moved as one body. The undoped stacks' and crystalline oxides' values were calculated beforehand in the DFT code, with the same PAW files. A threshold shift is the vacuum step of a blank, which is the same stack with a layer of HfO₂, less this stack's.", "check_against_measurements": "This method missed its check: for six elements, differences between mean shifts were 0.32 V off, where 0.25 was allowed and predicting no change gives 0.44. That supports a large change's direction, and not its size. The other quantities are unchecked. No measured shift was compared for Li. No measured shift was compared for Mo.", "limits": "There is no silicon channel, gate metal or fixed charge, and the layer was put at the interface by hand. The potentials have no explicit long-range electrostatics. PET-MAD's energies favour large dipoles more than r²SCAN's do, so it probably exaggerates differences between layers. The slab's free faces can set its gap. The melt's height is fixed by an assumed volume for each oxide, which the added thickness mostly repeats.", "note": "This is one small glass. Its step scatters from glass to glass by 0.6 to 1.2 V, depending on the layer, so only the mean of many is a prediction. A state's shares are as the DFT code divides it among the atoms, and another division would give other shares.", "zero_of_the_shifts": "The blank only adds HfO₂ to HfO₂, which should shift nothing, yet its vacuum step lies 0.26 ± 0.05 V from that of the stack with no layer, for an unknown cause. So the zero of these shifts is unsure by about that much, and those from the blank were mostly more negative than the measured ones.", "threshold_shift_of_all_cells_V": {"mean": -0.818, "standard_error": 0.082, "cells": 128, "mean_from_the_stack_with_no_layer": -0.553}, "r2SCAN": {"vacuum_step_hafnia_less_silica_eV": 2.0, "slab_gap_eV": 1.913, "highest_filled_state_shares": {"O": 0.94, "Si": 0.0, "Hf": 0.06, "Li": 0.0, "Mo": 0.0}, "lowest_empty_state_shares": {"O": 0.38, "Si": 0.01, "Hf": 0.03, "Li": 0.0, "Mo": 0.58}, "threshold_shift_V": -3.366, "largest_force_left_eV_per_angstrom": 0.42, "dopants": {"Li": {"effective_coordination_number": 3.09, "oxygen_bond_angstrom": 1.94, "share_of_its_oxygens_on_Si": 0.67, "share_of_its_oxygens_on_Hf": 0.44}, "Mo": {"effective_coordination_number": 4.12, "oxygen_bond_angstrom": 1.796, "share_of_its_oxygens_on_Si": 0.33, "share_of_its_oxygens_on_Hf": 0.22}}, "Si_O_Si_bridges": 41, "oxygens_on_one_Si": 14, "O_O_bonds": 0}, "structure_from_the_learned_potentials": {"cell_angstrom": [10.5, 10.5, 29.0], "elements": "O O O O O Si Si O Si Si Si Si O O O O O O Si O O O Si O Si Si O Si Si O O O O O O Si O O O O Si O O O O Si Si Si O O O Si Si Si O O O O O O O Si O O O Si O O Si Si O O Hf O O O Hf Hf O O O O Hf O O Hf O O Hf O Hf O O O Hf O O O O O Hf Hf O O O O O O O Hf O O O O O O O Hf Hf Hf Hf O O O O O Hf O O Hf Hf O O Hf Hf O O Hf Hf O Hf Hf O O Li Li O O O O Mo Mo Li O Li Li O O O Li O", "tags": "00011101110100101100001110110011101000110001010010101100001001111000111112211211212111211122221112222112222221121112112221112222221211211211122111111111111111111", "positions_angstrom": [[0.65, 7.372, 8.886], [7.923, 1.244, 9.114], [8.606, 9.774, 6.102], [0.32, 5.533, 13.303], [2.899, 0.187, 11.217], [7.592, 7.2, 10.195], [7.054, 9.508, 6.544], [6.47, 8.39, 10.457], [8.14, 2.842, 9.514], [5.539, 7.304, 11.307], [3.577, 5.791, 7.476], [5.129, 9.084, 13.596], [9.646, 9.429, 8.409], [1.666, 3.479, 5.55], [9.084, 7.697, 10.389], [0.365, 2.667, 7.648], [1.495, 3.453, 10.901], [3.902, 5.067, 11.542], [6.63, 6.561, 7.28], [2.725, 1.775, 7.171], [2.504, 6.864, 6.877], [7.392, 6.573, 8.724], [3.708, 2.742, 15.403], [0.365, 1.119, 11.423], [6.166, 2.841, 11.841], [6.426, 0.661, 8.852], [5.251, 0.243, 9.883], [0.189, 2.737, 11.465], [10.016, 9.482, 6.841], [9.395, 3.806, 5.777], [9.494, 3.134, 10.34], [6.756, 6.179, 11.192], [9.467, 7.709, 15.474], [0.58, 0.2, 6.658], [7.098, 1.984, 12.812], [1.262, 1.297, 7.661], [8.175, 3.65, 8.09], [7.003, 2.709, 5.85], [4.689, 2.116, 11.565], [6.813, 3.203, 10.382], [0.353, 3.848, 6.501], [1.536, 0.612, 9.089], [5.041, 6.431, 7.568], [5.216, 10.054, 12.291], [3.737, 4.37, 6.731], [1.394, 6.65, 12.874], [5.783, 1.675, 6.16], [3.136, 2.977, 6.166], [10.32, 3.03, 12.989], [4.432, 2.27, 5.433], [0.699, 8.088, 13.112], [7.929, 3.869, 6.503], [3.113, 6.003, 10.511], [1.388, 0.192, 10.641], [6.676, 9.743, 8.117], [6.801, 7.912, 6.374], [5.627, 1.62, 7.794], [6.175, 0.134, 5.718], [2.757, 6.467, 13.7], [0.434, 5.36, 7.118], [0.163, 8.031, 6.424], [10.251, 8.488, 9.607], [0.706, 9.236, 10.633], [5.834, 4.098, 12.802], [5.181, 7.554, 12.847], [0.928, 6.899, 7.33], [2.892, 5.455, 8.908], [7.207, 5.324, 6.393], [4.465, 0.535, 11.3], [9.999, 4.299, 13.97], [1.748, 6.496, 11.228], [4.216, 7.271, 10.322], [9.532, 3.802, 17.352], [1.455, 0.197, 21.554], [10.199, 8.302, 23.565], [2.93, 9.962, 17.136], [4.321, 5.286, 13.643], [3.202, 1.613, 22.038], [8.607, 9.199, 18.824], [8.458, 2.099, 17.927], [6.704, 0.243, 23.509], [7.618, 4.042, 16.314], [10.2, 6.862, 22.041], [6.249, 9.459, 14.649], [9.217, 10.15, 14.124], [8.392, 7.199, 19.016], [4.951, 7.976, 21.751], [3.262, 6.688, 19.887], [1.386, 5.701, 19.347], [4.548, 2.068, 18.1], [4.952, 9.45, 23.14], [8.463, 5.448, 21.555], [3.202, 0.244, 23.511], [8.448, 7.974, 21.753], [6.957, 3.355, 14.49], [4.361, 9.076, 19.218], [8.199, 7.764, 12.99], [6.698, 8.302, 23.567], [4.951, 2.728, 21.748], [6.703, 5.492, 23.51], [4.952, 4.199, 23.138], [2.578, 2.663, 18.508], [8.923, 5.46, 18.076], [10.204, 5.493, 23.515], [3.202, 5.494, 23.512], [3.202, 8.304, 23.565], [8.463, 0.196, 21.555], [1.454, 5.446, 21.556], [10.204, 0.242, 23.512], [6.426, 5.681, 16.784], [6.192, 4.203, 18.371], [8.452, 2.725, 21.752], [2.565, 2.86, 16.509], [5.92, 5.741, 14.813], [0.789, 3.892, 18.468], [1.451, 7.975, 21.754], [8.419, 4.576, 13.764], [3.461, 7.787, 18.054], [3.2, 6.864, 22.04], [6.699, 6.863, 22.041], [1.452, 9.449, 23.14], [4.654, 6.154, 17.715], [10.297, 3.964, 15.509], [10.238, 1.418, 19.949], [4.956, 0.2, 21.554], [10.204, 3.052, 23.562], [8.452, 9.448, 23.14], [6.7, 3.054, 23.564], [1.454, 2.725, 21.751], [1.454, 4.198, 23.14], [8.626, 0.573, 19.419], [3.204, 3.053, 23.564], [7.311, 7.316, 17.249], [4.978, 5.299, 19.518], [6.701, 1.615, 22.039], [10.258, 6.77, 19.916], [5.168, 3.43, 15.789], [8.455, 4.198, 23.139], [4.806, 0.43, 19.41], [6.637, 6.65, 19.891], [6.461, 2.36, 17.332], [10.203, 1.612, 22.038], [4.953, 5.449, 21.554], [3.079, 1.321, 19.926], [5.13, 8.845, 9.192], [7.44, 6.152, 13.479], [4.055, 1.181, 15.121], [5.708, 0.094, 17.175], [1.711, 6.899, 17.842], [4.663, 8.254, 16.403], [4.311, 10.006, 16.068], [9.517, 8.453, 13.941], [0.849, 4.296, 9.44], [3.208, 4.248, 19.395], [3.038, 3.296, 11.968], [7.456, 0.433, 14.152], [3.716, 9.301, 14.316], [7.118, 1.7, 15.508], [3.331, 3.592, 14.032], [6.993, 8.981, 16.453], [6.67, 1.246, 19.748]]}, "structure_after_r2SCAN": {"cell_angstrom": [10.5, 10.5, 29.0], "elements": "O O O O O Si Si O Si Si Si Si O O O O O O Si O O O Si O Si Si O Si Si O O O O O O Si O O O O Si O O O O Si Si Si O O O Si Si Si O O O O O O O Si O O O Si O O Si Si O O Hf O O O Hf Hf O O O O Hf O O Hf O O Hf O Hf O O O Hf O O O O O Hf Hf O O O O O O O Hf O O O O O O O Hf Hf Hf Hf O O O O O Hf O O Hf Hf O O Hf Hf O O Hf Hf O Hf Hf O O Li Li O O O O Mo Mo Li O Li Li O O O Li O", "tags": "00011101110100101100001110110011101000110001010010101100001001111000111112211211212111211122221112222112222221121112112221112222221211211211122111111111111111111", "positions_angstrom": [[0.65, 7.372, 8.886], [7.923, 1.244, 9.114], [8.606, 9.774, 6.102], [0.295, 5.518, 13.315], [2.914, 0.124, 11.181], [7.546, 7.168, 10.233], [7.054, 9.508, 6.544], [6.42, 8.331, 10.504], [8.093, 2.848, 9.52], [5.443, 7.181, 11.304], [3.577, 5.791, 7.476], [5.087, 9.075, 13.576], [9.646, 9.429, 8.409], [1.666, 3.479, 5.55], [9.08, 7.618, 10.324], [0.365, 2.667, 7.648], [1.361, 3.666, 10.97], [4.014, 5.261, 11.542], [6.63, 6.561, 7.28], [2.725, 1.775, 7.171], [2.504, 6.864, 6.877], [7.392, 6.573, 8.724], [3.523, 2.816, 15.187], [0.454, 1.199, 11.427], [6.103, 2.874, 11.819], [6.426, 0.661, 8.852], [5.255, 0.26, 9.884], [0.142, 2.793, 11.49], [10.016, 9.482, 6.841], [9.395, 3.806, 5.777], [9.378, 3.114, 10.43], [6.681, 6.089, 11.126], [9.22, 7.886, 15.314], [0.58, 0.2, 6.658], [7.06, 2.028, 12.77], [1.262, 1.297, 7.661], [8.175, 3.65, 8.09], [7.003, 2.709, 5.85], [4.631, 2.131, 11.548], [6.72, 3.198, 10.331], [0.353, 3.848, 6.501], [1.536, 0.612, 9.089], [5.041, 6.431, 7.568], [5.254, 10.068, 12.276], [3.737, 4.37, 6.731], [1.41, 6.631, 12.96], [5.783, 1.675, 6.16], [3.136, 2.977, 6.166], [10.234, 3.024, 13.018], [4.432, 2.27, 5.433], [0.69, 8.068, 13.134], [7.929, 3.869, 6.503], [3.127, 6.065, 10.486], [1.395, 0.202, 10.643], [6.676, 9.743, 8.117], [6.801, 7.912, 6.374], [5.627, 1.62, 7.794], [6.175, 0.134, 5.718], [2.765, 6.446, 13.77], [0.434, 5.36, 7.118], [0.163, 8.031, 6.424], [10.226, 8.486, 9.606], [0.638, 9.272, 10.644], [5.757, 4.12, 12.797], [5.108, 7.537, 12.833], [0.928, 6.899, 7.33], [2.892, 5.455, 8.908], [7.207, 5.324, 6.393], [4.465, 0.534, 11.311], [9.935, 4.297, 13.988], [1.734, 6.478, 11.258], [4.141, 7.377, 10.269], [9.392, 3.778, 17.353], [1.323, 0.171, 21.514], [10.067, 8.276, 23.524], [2.639, 10.604, 16.9], [4.36, 5.254, 13.835], [3.07, 1.587, 21.998], [8.589, 9.181, 18.869], [8.389, 2.041, 17.873], [6.572, 0.218, 23.469], [7.495, 3.919, 16.314], [10.068, 6.836, 22.001], [6.26, 9.334, 14.586], [9.109, 10.214, 13.725], [8.276, 7.216, 19.057], [4.819, 7.95, 21.711], [3.16, 6.603, 19.865], [1.282, 5.611, 19.351], [4.418, 2.089, 17.998], [4.82, 9.424, 23.099], [8.33, 5.422, 21.515], [3.069, 0.218, 23.471], [8.316, 7.948, 21.713], [6.858, 3.364, 14.481], [3.918, 9.159, 19.075], [8.237, 7.673, 12.768], [6.566, 8.276, 23.527], [4.819, 2.702, 21.707], [6.571, 5.467, 23.47], [4.82, 4.173, 23.098], [2.444, 2.609, 18.365], [8.594, 5.445, 17.961], [10.072, 5.467, 23.474], [3.07, 5.469, 23.472], [3.07, 8.278, 23.525], [8.331, 0.17, 21.515], [1.322, 5.421, 21.515], [10.072, 0.216, 23.472], [6.516, 5.686, 16.898], [6.092, 4.115, 18.373], [8.32, 2.699, 21.712], [2.459, 2.94, 16.368], [6.017, 5.85, 14.901], [0.624, 3.863, 18.428], [1.319, 7.949, 21.714], [8.363, 4.617, 13.803], [3.334, 7.619, 18.041], [3.068, 6.838, 22.0], [6.567, 6.838, 22.001], [1.32, 9.423, 23.1], [4.683, 6.158, 17.703], [10.204, 3.962, 15.536], [10.122, 1.433, 19.901], [4.824, 0.175, 21.514], [10.072, 3.026, 23.522], [8.32, 9.422, 23.1], [6.568, 3.028, 23.524], [1.322, 2.699, 21.71], [1.322, 4.172, 23.099], [8.534, 0.552, 19.417], [3.072, 3.027, 23.524], [7.203, 7.436, 17.294], [4.859, 5.211, 19.501], [6.569, 1.589, 21.999], [10.121, 6.667, 19.849], [4.919, 3.71, 15.444], [8.323, 4.173, 23.099], [4.615, 0.421, 19.344], [6.498, 6.608, 19.851], [6.39, 2.29, 17.387], [10.071, 1.586, 21.998], [4.821, 5.423, 21.513], [2.956, 1.373, 19.869], [5.096, 8.865, 9.284], [7.546, 6.339, 13.859], [4.034, 1.302, 14.922], [5.48, 0.052, 17.134], [1.589, 6.773, 17.796], [4.118, 8.376, 16.327], [4.033, 10.175, 16.003], [9.432, 8.521, 13.748], [0.578, 5.181, 10.283], [3.074, 4.206, 19.255], [2.978, 3.437, 11.922], [7.31, 0.433, 14.088], [3.652, 9.433, 14.195], [6.84, 1.683, 15.476], [3.097, 3.628, 13.814], [6.79, 8.995, 16.406], [6.532, 1.219, 19.59]]}, "run_times": ["melt and quench of 2 cells with the learned potential PET-MAD, 64 runs (161 atoms): 2,026 to 5,312 s each on 4 vCPUs (AMD EPYC, Intel Xeon).", "r²SCAN relaxation, 128 runs (161 atoms): 101 to 1,311 s each on 16 vCPUs (AMD EPYC, Intel Xeon).", "HSE06 single point, 4 runs (161 atoms): 416 to 1,036 s each on 16 vCPUs (AMD EPYC, Intel Xeon)."]}